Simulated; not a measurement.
{"formula": "La4Te3", "space_group": "C2/m", "property": "orbital make-up of the electronic states", "method": {"name": "r²SCAN+rVV10, with Löwdin's projections of the states", "program": "our DFT code", "known_error": "In our tests on 61 crystals, our DFT code and VASP agreed within 0.05 eV on a centre and 1 point on a share nine times in ten, but another choice of orbitals often changes a share by 10 to 60% of itself, and typically moves a centre by 0.1 eV, or by 0.3 for an early metal's d and 0.7 for a metal's p."}, "notes": ["Our DFT code projects the states on free atoms' orbitals, made orthogonal by Löwdin's method, and our own script averages over energy, so counts and shares are approximate.", "The values leave out spin–orbit coupling."], "caution": "The crystal's structure or ground state is in some doubt; see the notes after the results.", "values": {"filled_shells": null, "shares_at_the_fermi_level_percent": null}, "structure": {"cell": {"a": 7.636, "b": 4.402, "c": 15.055, "beta": 100.05}, "sites": [["La", "4i", 0.1377, 0, 0.3989], ["La", "4i", 0.2872, 0, 0.8679], ["Te", "2a", 0, 0, 0], ["Te", "4i", 0.4256, 0, 0.2661]], "relaxed_in": "r²SCAN+rVV10", "starting_structure": "a calculated one from the Alexandria database"}, "ground_state": {"method": "r²SCAN+rVV10", "program": "our DFT code", "energy_above_hull_meV_per_atom": 74, "magnetic_order": "antiferromagnetic", "kind_of_order_is_decided_in_this_method": false}, "notes_on_the_results": {"notes": ["A run for this analysis departs from the ground state's: a moment differs by 0.43 μB. So one of the two isn't converged, or they are in different states. For that reason its figures, which follow, don't count as the crystal's values. Filled states per atom, of the shells that this analysis covers, with their centre, and in brackets their mean energies around the 10% and the 90% mark: La 5d, 2.2 electrons at −2.40 eV (−7.04 to −0.28); La 4f, 0.2 electrons at −1.83 eV (−4.13 to −0.11); Te 5s, 1.6 electrons at −12.18 eV (−12.43 to −11.97); Te 5p, 4.3 electrons at −3.96 eV (−4.83 to −3.22). Energies are from the Fermi level, and states are counted down to −12 eV, or −17 for La 5d, Te 5s and Te 5p. A shell may have gaps between its marks, and a little weight in a distant band can pull either one far out. The d shell of La is wide enough to take in part of its neighbours' states, so its count can be too high. The f shell of La is empty in the free atom, so what is counted in it is mixed in from other states, and depends much on the projection.", "A run for this analysis departs from the ground state's: a moment differs by 0.43 μB. So one of the two isn't converged, or they are in different states. For that reason its figures, which follow, don't count as the crystal's values. States at the Fermi level, per eV and per atom of each element: La 5d 0.807, La 4f 0.152, Te 5s 0.004 and Te 5p 0.066. So the states there are 73% La 5d, 14% La 4f, 4% Te 5p and 9% in other orbitals. The d shell of La is wide enough to take in part of its neighbours' states, so its share can be too high. The f shell of La is empty in the free atom, so its share depends much on the projection. All the states, of both spins, per eV and atom: 0.634 at the Fermi level. Below it they average 0.623 over 0.3 eV and 0.565 over 1.5 eV, and above it 0.713 and 2.686. Within 1.5 eV of the Fermi level, and averaged over about 0.1 eV, that density is highest (12.62) at the upper end of that range. It is lowest (0.26) at the lower end of that range.", "The remaining notes are on the crystal's structure and ground state.", "The crystal's structure is within 0.1 Å of space group R-3m.", "The crystal's relaxation began in space group R-3m with 7 atoms in the primitive cell, and didn't keep that symmetry.", "Another structure of this formula, one from Alexandria in space group I-43d, lies 44 meV per atom below the crystal.", "The magnetic order is undecided, since a start with parallel spins from this structure ends lower. Only some starts reach its moments, and DFT often gives such a metal moments that the real one lacks, so this one's may not be real.", "Against the structure on which the magnetic orders were first compared, the lowest one's relaxation strains the crystal by up to 8.4% and shifts atoms by up to 0.99 Å.", "Relaxed from the crystal's structure, a start with parallel spins ends as low or lower, so the magnetic order is in doubt."]}, "run_times": {"this_property": ["Our DFT code, r²SCAN+rVV10 single point with density of states, 2 runs (14 atoms, 2,025-point k-mesh for the density of states, spin-polarised): 18 min (320 k-points) and 25 min (1,008 k-points) on 32 vCPUs (Intel Xeon)."]}}